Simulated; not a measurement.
{"material": "amorphous C₆₄Si₃₆ at 2.098 g/cm³", "family": "covalent amorphous films", "design": {"base": "C", "second": "Si", "second_percent": 36, "third": null, "third_percent": 0, "fourth": null, "fourth_percent": 0, "packing": 77}, "method": "VASP, version 6.6.1. Learned potentials (NEP89, and with Si also a NEP fitted to PBEsol) cool six melts of 100 to 155 atoms at the design's density, with springs that keep H₂, N₂ and O₂ from forming, and with Si also keep O from bonding to C or H. Each melt is cooled at four rates, and PET-MAD anneals the lowest in energy of those with no crystallites or stacked layers, so a design can end amorphous only because it was cooled faster. r²SCAN+rVV10 (PAW, one k-point) relaxes each glass's atoms at 0 K, and gives its stresses under strains of 1.5%, in which the potential proposes how the ions follow. Directions in which it slides are pinned, which can raise a modulus and lower κ, and a cell over 1.6 times as stiff as the median is left out. On four cells, r²SCAN gives the spectrum of independent electrons, whose empty bands are raised by HSE06's shift, and a finite field gives ε∞ and the Born charges, for κ. Where those miss their sum rule by over 0.015 e an atom the field is run again, and one that stays over 0.1 is left out. The index is from that ε∞, with the spectrum's dispersion. A cell has no ε∞ where its r²SCAN gap at the field's one k-point is under 0.25 eV, or where ε∞ differs by over 1.4 times between axes, is over 20, or lies far above its own spectrum's sum. Each cell's numbers of atoms are rounded so that it has an even number of electrons. The random starts are fixed, so a design always gives the same cells, and designs a point or two apart often share some.", "check_against_measurements": {"summary": "Against measurements on deposited films, at their measured densities, this method's mean error, and its root-mean-square error in a change, were: Young's modulus 15% high and 31% (9 cases, and 4 with no value); index 31% high and 76% (10 cases, and 7 with no value); dielectric constant κ 4% low and 23% (13 cases, and 1 with no value). Over amorphous materials of all sorts, they were 1% high and 2% for 50 bond lengths, and 1% high and 13% for 53 coordination numbers. The index did no better than predicting no change. No formation energy or thermal conductivity was compared.", "properties": {"Young's modulus": {"bar": "missed, with an error in a change of 31%, against a bar of 22% and 143% for predicting no change", "least_change_taken_as_resolved": "37%"}, "dielectric constant κ": {"bar": "missed, with an error in a change of 23%, against a bar of 15% and 40% for predicting no change", "least_change_taken_as_resolved": "27%"}, "mean bond length": {"bar": "missed, with an error in a change of 2.7% among films, against a bar of 2% and 22% for predicting no change", "least_change_taken_as_resolved": "4%"}, "mean coordination number": {"bar": "missed, with an error in a change of 13% (15% among films), against a bar of 10% and 69% for predicting no change", "least_change_taken_as_resolved": "17%"}}, "failed": {"refractive index": "an error in a change of 76%, against a bar of 3.5% and 18% for predicting no change"}}, "no_result": "Too few cells gave a relaxed glass. 1 of the 6 melts ended with crystallites or stacked layers, and is left out. At this density 3 of the 6 melts ended with a large hole, or with no network that runs through the cell in all three directions, and are left out. Cell 1 gave no response to a field. Its gap in r²SCAN is under 0.25 eV, which is too narrow for a finite field. Cell 4 gave no response to a field. Its gap in r²SCAN is under 0.25 eV, which is too narrow for a finite field.", "run_times": ["melt and quenches on learned NEPs in LAMMPS, and an anneal on PET-MAD-S 1.6, 6 runs (100 atoms): 5,334 to 5,993 s each on 4 vCPUs (AMD EPYC).", "r²SCAN+rVV10 relaxation in VASP, 2 runs (100 atoms): 474 to 505 s each on 16 vCPUs (AMD EPYC).", "a step, with no result, 2 runs: 86 to 95 s each on 16 vCPUs (AMD EPYC).", "r²SCAN+rVV10 elastic constants in VASP, 2 runs (100 atoms): 897 to 1,461 s each on 16 vCPUs (AMD EPYC).", "HSE06 levels in VASP, 2 runs (100 atoms): 102 to 609 s each on 16 vCPUs (AMD EPYC).", "r²SCAN optical spectrum in VASP, 2 runs (100 atoms): 369 to 435 s each on 16 vCPUs (Intel Xeon)."]}